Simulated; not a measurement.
{"material": "amorphous Ti₃₉Si₃₇Hf₂₄ oxide", "family": "amorphous high-κ oxides", "design": {"base": "Ti", "second": "Hf", "second_percent": 24, "third": "Si", "third_percent": 37, "fourth": null, "fourth_percent": 0, "nitrogen": 0}, "nominal_atomic_percent": {"Hf": 8.0, "O": 66.67, "Si": 12.33, "Ti": 13.0}, "method": "One cell of this glass, which learned potentials quenched from the melt and DFT then relaxed. One cell's values scatter about the glass's. Springs kept the hot anions from pairing. So fast a quench leaves more disorder than a real glass has, and the composition may really crystallise or unmix. VASP then calculated the cells in r²SCAN+rVV10 at one k-point, without spin. A learned potential proposes how the ions follow a strain or a field, and directions in which it slides are pinned. That can leave one cell's modulus a fifth too high. The moduli are Voigt's averages, an upper bound. Neighbours are counted within 1.32 times the cation's usual distance to its three nearest anions, and their means are over the cations. The mean bond length averages each kind of bond's median. The formation energy is from the elements' crystals and molecules, with no correction. The electrons' responses are plain r²SCAN's. The spectrum is of independent electrons on a finer mesh, with the empty bands raised by HSE06's shift. Tauc's line is fitted where α is 30,000 to 200,000 per cm, and no gap is given where it ends well below the cells' lowest transitions. The index is at 633 nm, from ε∞ in a finite field, with that spectrum's dispersion.", "check_against_measurements": {"summary": "Against measurements on dense films and bulk glasses of oxides and oxynitrides, this method's mean error, and its root-mean-square error in a change, were: density 1% low and 5% (45 cases); Young's modulus 18% low and 21% (29 cases); index 1% high and 3% (34 cases); dielectric constant κ 3% low and 37% (76 cases); Tauc gap 13% low and 23% (31 cases, and 1 with no value). Over amorphous materials of all sorts, they were 1% high and 2% for 50 bond lengths, and 1% high and 13% for 53 coordination numbers. No formation energy or thermal conductivity was compared.", "properties": {"density": {"bar": "met", "least_change_taken_as_resolved": "12%"}, "Young's modulus": {"bar": "missed, with an error in a change of 21% (23% among films), against a bar of 11% and 64% for predicting no change", "least_change_taken_as_resolved": "26%"}, "refractive index": {"bar": "missed, with an error in a change of 4.1% among films, against a bar of 3.5% and 19% for predicting no change", "least_change_taken_as_resolved": "7%"}, "dielectric constant κ": {"bar": "missed, with an error in a change of 37% (45% among films), against a bar of 15% and 90% for predicting no change", "least_change_taken_as_resolved": "57%"}, "Tauc gap": {"bar": "missed, with an error in a change of 23%, against a bar of 9% and 39% for predicting no change", "least_change_taken_as_resolved": "26%"}, "mean bond length": {"bar": "missed, with an error in a change of 2.7% among films, against a bar of 2% and 22% for predicting no change", "least_change_taken_as_resolved": "4%"}, "mean coordination number": {"bar": "missed, with an error in a change of 13% (15% among films), against a bar of 10% and 69% for predicting no change", "least_change_taken_as_resolved": "17%"}}}, "atoms_in_the_cell": {"Hf": 8, "O": 68, "Si": 13, "Ti": 13}, "density_g_per_cm3": 4.548, "mean_coordination": 4.941, "mean_bond_length_angstrom": 1.864, "formation_energy_ev_per_atom": -3.224, "static_dielectric_constant": 11.687, "refractive_index": 1.952, "tauc_gap_ev": 4.351, "electronic_dielectric_constant": 3.671, "hse06_gap_between_levels_at_gamma_ev": 4.33, "failures": ["It gave no elastic constants. They came out unstable, which this method's noise can cause."], "structure_from_the_learned_potential": {"cubic_cell_side_angstrom": 10.886, "positions_angstrom": {"Hf": [[1.088, 2.244, 8.473], [1.263, 10.742, 0.594], [5.706, 2.82, 0.191], [9.685, 5.468, 3.561], [0.015, 10.447, 6.484], [8.872, 8.097, 5.487], [2.85, 1.942, 5.542], [4.857, 5.265, 4.844]], "O": [[2.903, 0.456, 1.673], [8.534, 4.924, 2.042], [5.473, 3.214, 8.813], [3.849, 7.254, 4.977], [10.401, 3.172, 7.747], [2.23, 3.373, 7.047], [5.948, 10.097, 1.213], [3.963, 5.218, 6.987], [0.843, 1.721, 1.495], [8.414, 6.591, 7.299], [4.234, 1.922, 3.758], [6.181, 5.522, 6.509], [10.453, 8.392, 6.675], [4.689, 2.212, 6.484], [9.555, 5.074, 10.42], [5.769, 0.988, 10.068], [6.89, 1.221, 4.289], [4.621, 9.073, 6.851], [6.867, 8.459, 8.252], [6.116, 2.306, 2.028], [6.3, 7.398, 1.285], [3.516, 10.77, 5.565], [3.766, 5.286, 9.364], [9.462, 1.694, 5.859], [0.651, 9.497, 2.393], [5.064, 5.977, 3.022], [1.914, 3.758, 9.521], [3.698, 0.387, 8.182], [9.816, 10.513, 8.251], [9.398, 2.736, 0.734], [10.136, 4.205, 5.108], [9.68, 7.569, 3.704], [0.938, 10.564, 4.706], [8.203, 6.046, 4.928], [5.718, 8.885, 3.47], [2.621, 4.079, 2.021], [6.38, 0.076, 7.406], [1.542, 6.242, 6.6], [5.044, 9.291, 9.86], [5.017, 4.799, 0.682], [1.075, 0.806, 9.783], [1.327, 8.017, 4.574], [10.145, 9.946, 0.439], [3.629, 2.708, 0.306], [3.803, 6.951, 0.746], [7.316, 3.845, 10.718], [10.213, 7.215, 1.129], [9.222, 10.097, 5.08], [7.68, 10.085, 10.125], [6.557, 6.017, 9.111], [2.38, 9.233, 0.001], [8.174, 3.901, 6.702], [9.544, 1.549, 3.062], [0.804, 5.982, 8.833], [1.241, 5.495, 0.581], [1.337, 1.109, 6.797], [2.83, 7.65, 8.695], [0.175, 8.294, 9.429], [8.794, 7.578, 9.702], [3.082, 9.381, 3.402], [2.985, 4.749, 4.652], [10.853, 3.903, 2.457], [6.018, 3.724, 4.343], [8.095, 9.117, 2.285], [0.914, 5.899, 3.315], [1.856, 9.473, 7.214], [7.002, 8.813, 5.787], [1.79, 2.163, 3.91]], "Si": [[7.759, 5.399, 6.35], [6.12, 10.336, 10.5], [5.83, 2.305, 3.616], [8.661, 4.194, 0.571], [3.337, 10.152, 7.073], [6.519, 8.837, 2.049], [10.369, 2.392, 1.957], [7.631, 7.125, 8.696], [1.246, 4.894, 2.093], [5.107, 6.256, 1.454], [9.645, 3.266, 6.341], [6.255, 9.38, 7.097], [1.49, 9.403, 3.782]], "Ti": [[3.615, 8.209, 10.262], [9.855, 8.673, 1.992], [10.662, 6.466, 10.307], [2.778, 2.039, 2.389], [2.104, 6.396, 4.892], [2.368, 4.983, 7.948], [3.043, 4.396, 0.05], [5.232, 1.442, 7.964], [1.13, 7.735, 7.993], [8.641, 0.853, 4.456], [5.266, 4.961, 8.289], [4.338, 9.007, 4.583], [9.367, 9.533, 9.681]]}}, "structure_relaxed_by_dft": {"cubic_cell_side_angstrom": 10.855, "positions_angstrom": {"Hf": [[1.114, 2.222, 8.452], [1.284, 10.687, 0.6], [5.69, 2.793, 0.195], [9.628, 5.456, 3.529], [10.85, 10.451, 6.447], [8.823, 8.066, 5.484], [2.851, 1.99, 5.513], [4.861, 5.253, 4.853]], "O": [[2.92, 0.433, 1.676], [8.483, 4.888, 2.009], [5.381, 3.226, 8.817], [3.845, 7.213, 4.967], [10.402, 3.161, 7.722], [2.257, 3.374, 7.057], [5.912, 10.059, 1.2], [3.94, 5.262, 6.984], [0.848, 1.7, 1.488], [8.399, 6.555, 7.291], [4.229, 1.948, 3.746], [6.164, 5.491, 6.524], [10.408, 8.373, 6.661], [4.707, 2.257, 6.446], [9.529, 5.061, 10.373], [5.74, 0.979, 10.032], [6.853, 1.194, 4.306], [4.58, 9.056, 6.848], [6.888, 8.453, 8.212], [6.147, 2.3, 2.028], [6.31, 7.365, 1.26], [3.5, 10.767, 5.535], [3.722, 5.333, 9.362], [9.451, 1.667, 5.837], [0.685, 9.409, 2.374], [5.081, 5.95, 3.021], [1.911, 3.743, 9.523], [3.673, 0.446, 8.139], [9.801, 10.523, 8.234], [9.391, 2.715, 0.697], [10.104, 4.194, 5.083], [9.653, 7.553, 3.712], [0.898, 10.538, 4.662], [8.152, 6.015, 4.909], [5.707, 8.813, 3.45], [2.61, 4.089, 2.027], [6.347, 0.084, 7.372], [1.508, 6.207, 6.581], [5.026, 9.245, 9.799], [5.027, 4.776, 0.672], [1.123, 0.774, 9.756], [1.356, 7.999, 4.603], [10.127, 9.917, 0.451], [3.621, 2.704, 0.36], [3.792, 6.914, 0.764], [7.3, 3.796, 10.623], [10.162, 7.152, 1.16], [9.168, 10.055, 5.068], [7.656, 10.046, 10.095], [6.522, 6.026, 9.116], [2.376, 9.156, 10.851], [8.155, 3.862, 6.694], [9.504, 1.557, 3.051], [0.782, 5.973, 8.807], [1.249, 5.509, 0.577], [1.337, 1.125, 6.757], [2.806, 7.637, 8.634], [0.179, 8.279, 9.409], [8.782, 7.556, 9.694], [3.098, 9.349, 3.404], [2.995, 4.703, 4.658], [10.813, 3.902, 2.439], [6.045, 3.722, 4.346], [8.076, 9.113, 2.285], [0.896, 5.893, 3.318], [1.825, 9.472, 7.184], [6.935, 8.77, 5.75], [1.78, 2.173, 3.886]], "Si": [[7.742, 5.361, 6.341], [6.092, 10.296, 10.455], [5.833, 2.306, 3.613], [8.628, 4.162, 0.533], [3.303, 10.157, 7.045], [6.505, 8.805, 2.031], [10.343, 2.384, 1.942], [7.619, 7.109, 8.685], [1.235, 4.9, 2.088], [5.114, 6.227, 1.451], [9.632, 3.244, 6.32], [6.216, 9.357, 7.073], [1.503, 9.37, 3.779]], "Ti": [[3.608, 8.144, 10.21], [9.832, 8.633, 2.001], [10.611, 6.469, 10.279], [2.782, 2.031, 2.368], [2.094, 6.354, 4.882], [2.345, 4.992, 7.948], [3.027, 4.398, 0.061], [5.221, 1.478, 7.928], [1.1, 7.726, 7.938], [8.607, 0.833, 4.435], [5.229, 4.977, 8.293], [4.348, 8.969, 4.585], [9.356, 9.528, 9.656]]}}, "run_times": ["melt and quench on the learned potential PET-MAD-S 1.6, 6 runs (99 to 102 atoms): 3,396 to 4,796 s each on 4 vCPUs (Intel Xeon).", "r²SCAN+rVV10 relaxation in VASP, 6 runs (99 to 102 atoms): 335 to 1,222 s each on 16 vCPUs (Intel Xeon).", "r²SCAN response to a field in VASP, 4 runs (99 to 102 atoms): 822 to 1,012 s each on 16 vCPUs (Intel Xeon).", "r²SCAN+rVV10 force constants in VASP, 4 runs (99 to 102 atoms): 619 to 1,031 s each on 16 vCPUs (AMD EPYC, Intel Xeon).", "r²SCAN+rVV10 elastic constants in VASP, 5 runs (99 to 102 atoms): 996 to 2,788 s each on 16 vCPUs (AMD EPYC, Intel Xeon).", "HSE06 levels in VASP, 4 runs (99 to 102 atoms): 132 to 606 s each on 16 vCPUs (AMD EPYC, Intel Xeon).", "r²SCAN optical spectrum in VASP, 4 runs (99 to 102 atoms): 446 to 1,580 s each on 16 vCPUs (AMD EPYC, Intel Xeon).", "r²SCAN+rVV10 elastic constants in VASP, with no result: 1,642 s on 16 vCPUs (AMD EPYC)."]}